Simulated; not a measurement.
{"material": "amorphous Si₈₄Al₁₆ oxynitride with 10% N", "family": "silicate glasses and oxynitrides", "design": {"base": "Si", "second": "Al", "second_percent": 16, "third": null, "third_percent": 0, "fourth": null, "fourth_percent": 0, "nitrogen": 10}, "nominal_atomic_percent": {"Al": 5.66, "N": 6.46, "O": 58.18, "Si": 29.7}, "method": "One cell of this glass, which learned potentials quenched from the melt and DFT then relaxed. One cell's values scatter about the glass's. Springs kept the hot anions from pairing. So fast a quench leaves more disorder than a real glass has, and the composition may really crystallise or unmix. VASP then calculated the cells in r²SCAN+rVV10 at one k-point, without spin. A cell counts as relaxed if no force is over 0.15 eV/Å. A learned potential proposes how the ions follow a strain or a field, and directions in which it slides are pinned. That can leave one cell's modulus a fifth too high. The moduli are Voigt's averages, an upper bound. Neighbours are counted within 1.32 times the cation's usual distance to its three nearest anions, and their means are over the cations. The mean bond length averages each kind of bond's median. The formation energy is from the elements' crystals and molecules, whose runs had their own cutoff and k-meshes, with no correction. The electrons' responses are plain r²SCAN's. The spectrum is of independent electrons on a finer mesh, with the empty bands raised by HSE06's shift. Tauc's line is fitted where α is 30,000 to 200,000 per cm, and no gap is given where it ends well below the cells' lowest transitions. The index is at 633 nm, from ε∞ in a finite field, with that spectrum's dispersion.", "check_against_measurements": {"summary": "Against measurements on dense films and bulk glasses of oxides and oxynitrides, this method's mean error, and its root-mean-square error in a change, were: density 1% low and 5% (45 cases); Young's modulus 18% low and 21% (29 cases); index 1% high and 3% (34 cases); dielectric constant κ 3% low and 37% (76 cases); Tauc gap 13% low and 23% (31 cases, and 1 with no value). Over amorphous materials of all sorts, they were 1% high and 2% for 50 bond lengths, and 1% high and 13% for 53 coordination numbers. No formation energy or thermal conductivity was compared.", "properties": {"density": {"bar": "met", "least_change_taken_as_resolved": "12%"}, "Young's modulus": {"bar": "missed, with an error in a change of 21% (23% among films), against a bar of 11% and 64% for predicting no change", "least_change_taken_as_resolved": "26%"}, "refractive index": {"bar": "missed, with an error in a change of 4.1% among films, against a bar of 3.5% and 19% for predicting no change", "least_change_taken_as_resolved": "7%"}, "dielectric constant κ": {"bar": "missed, with an error in a change of 37% (45% among films), against a bar of 15% and 90% for predicting no change", "least_change_taken_as_resolved": "45%"}, "Tauc gap": {"bar": "missed, with an error in a change of 23%, against a bar of 9% and 39% for predicting no change", "least_change_taken_as_resolved": "26%"}, "mean bond length": {"bar": "missed, with an error in a change of 2.7% among films, against a bar of 2% and 22% for predicting no change", "least_change_taken_as_resolved": "4%"}, "mean coordination number": {"bar": "missed, with an error in a change of 13% (15% among films), against a bar of 10% and 69% for predicting no change", "least_change_taken_as_resolved": "17%"}}}, "atoms_in_the_cell": {"Al": 6, "N": 6, "O": 58, "Si": 29}, "density_g_per_cm3": 2.517, "youngs_modulus_gpa": 93.922, "mean_coordination": 4.057, "mean_bond_length_angstrom": 1.664, "formation_energy_ev_per_atom": -2.78, "bulk_modulus_gpa": 59.524, "shear_modulus_gpa": 37.963, "failures": [], "structure_from_the_learned_potential": {"cubic_cell_side_angstrom": 10.968, "positions_angstrom": {"Al": [[10.211, 3.25, 8.666], [7.046, 5.653, 8.215], [6.349, 5.92, 5.748], [9.001, 1.505, 10.486], [5.239, 9.409, 10.967], [4.102, 3.552, 5.631]], "N": [[6.422, 1.522, 7.237], [7.746, 6.154, 9.893], [5.945, 6.813, 7.319], [10.442, 10.134, 7.435], [9.82, 5.014, 8.476], [9.025, 1.763, 8.46]], "O": [[10.296, 4.458, 3.708], [1.09, 4.665, 0.638], [2.296, 9.009, 3.032], [9.563, 4.124, 1.298], [6.263, 6.615, 1.324], [2.979, 4.002, 9.469], [8.032, 7.985, 2.713], [10.549, 9.025, 3.114], [1.601, 7.308, 1.3], [3.113, 5.837, 7.744], [7.156, 10.507, 5.584], [9.648, 7.672, 8.471], [7.891, 5.319, 2.906], [9.624, 10.799, 9.925], [2.771, 1.08, 0.987], [10.64, 5.845, 5.876], [1.168, 7.82, 7.435], [4.984, 5.719, 9.942], [5.764, 8.404, 9.628], [6.372, 1.755, 1.614], [9.667, 8.818, 0.729], [6.592, 10.161, 0.868], [1.249, 3.767, 5.299], [7.054, 3.889, 8.368], [8.053, 5.545, 6.506], [4.649, 2.381, 10.686], [3.009, 7.342, 5.588], [7.596, 2.035, 4.854], [3.742, 4.957, 4.756], [4.852, 2.087, 5.0], [8.737, 0.927, 1.086], [4.394, 10.753, 10.246], [2.352, 6.401, 10.098], [9.955, 3.428, 6.52], [10.084, 6.585, 2.211], [5.494, 9.673, 7.305], [6.216, 6.68, 4.191], [1.477, 6.024, 3.956], [10.615, 6.488, 10.57], [7.197, 1.993, 10.105], [3.671, 6.882, 2.954], [0.588, 2.331, 1.691], [9.579, 0.248, 5.018], [5.935, 4.07, 5.906], [1.143, 0.304, 3.098], [7.669, 10.938, 3.153], [0.549, 10.791, 0.665], [2.631, 1.482, 9.298], [0.66, 1.26, 6.089], [6.466, 4.191, 0.439], [3.657, 8.276, 8.053], [10.397, 2.742, 10.391], [7.794, 10.387, 8.153], [4.011, 8.615, 0.99], [0.933, 2.994, 7.973], [0.885, 9.781, 5.177], [3.277, 2.958, 7.034], [0.504, 9.046, 9.692]], "Si": [[3.051, 6.315, 4.325], [10.967, 8.606, 8.198], [10.961, 3.503, 0.798], [0.45, 5.07, 4.675], [9.565, 5.073, 6.809], [0.98, 9.72, 3.558], [6.388, 5.76, 10.899], [6.108, 2.64, 0.306], [7.306, 0.385, 1.641], [9.257, 0.027, 8.314], [2.718, 7.337, 7.181], [1.31, 0.889, 1.613], [1.145, 6.245, 0.182], [9.563, 8.129, 2.206], [5.31, 8.228, 8.092], [3.627, 1.106, 10.56], [2.964, 7.971, 1.967], [7.319, 2.337, 8.431], [6.617, 10.751, 7.078], [9.424, 5.144, 2.537], [0.512, 2.808, 6.342], [8.027, 0.469, 4.607], [3.464, 5.538, 9.322], [6.255, 2.419, 5.699], [10.86, 10.802, 5.91], [9.407, 6.357, 9.484], [2.591, 2.841, 8.445], [7.002, 6.698, 2.795], [10.603, 9.783, 10.826]]}}, "structure_relaxed_by_dft": {"cubic_cell_side_angstrom": 10.947, "positions_angstrom": {"Al": [[10.183, 3.245, 8.632], [7.019, 5.641, 8.208], [6.333, 5.904, 5.743], [8.987, 1.504, 10.46], [5.243, 9.395, 10.937], [4.091, 3.535, 5.605]], "N": [[6.388, 1.518, 7.228], [7.729, 6.142, 9.877], [5.92, 6.795, 7.306], [10.421, 10.109, 7.426], [9.801, 5.013, 8.456], [8.997, 1.755, 8.442]], "O": [[10.28, 4.43, 3.686], [1.091, 4.663, 0.64], [2.314, 9.005, 3.021], [9.531, 4.118, 1.275], [6.249, 6.614, 1.327], [2.975, 3.992, 9.447], [8.023, 7.973, 2.73], [10.546, 9.002, 3.122], [1.595, 7.314, 1.294], [3.09, 5.819, 7.715], [7.136, 10.49, 5.574], [9.613, 7.666, 8.455], [7.87, 5.311, 2.912], [9.606, 10.774, 9.909], [2.778, 1.067, 1.003], [10.6, 5.842, 5.843], [1.154, 7.792, 7.411], [4.98, 5.706, 9.912], [5.762, 8.381, 9.608], [6.364, 1.752, 1.622], [9.643, 8.802, 0.736], [6.597, 10.139, 0.853], [1.251, 3.767, 5.287], [7.032, 3.882, 8.353], [8.024, 5.536, 6.497], [4.638, 2.383, 10.666], [3.012, 7.336, 5.567], [7.597, 2.035, 4.854], [3.733, 4.943, 4.736], [4.848, 2.078, 4.968], [8.735, 0.938, 1.088], [4.403, 10.738, 10.216], [2.354, 6.395, 10.075], [9.935, 3.417, 6.519], [10.067, 6.567, 2.204], [5.464, 9.647, 7.284], [6.19, 6.67, 4.194], [1.473, 6.024, 3.937], [10.597, 6.483, 10.545], [7.181, 1.994, 10.092], [3.67, 6.861, 2.928], [0.584, 2.329, 1.682], [9.568, 0.239, 5.015], [5.92, 4.062, 5.895], [1.144, 0.315, 3.116], [7.668, 10.91, 3.145], [0.556, 10.763, 0.677], [2.607, 1.476, 9.297], [0.667, 1.256, 6.087], [6.447, 4.191, 0.453], [3.637, 8.254, 8.05], [10.381, 2.741, 10.354], [7.764, 10.361, 8.14], [4.019, 8.597, 0.971], [0.935, 2.99, 7.957], [0.904, 9.75, 5.184], [3.282, 2.933, 7.017], [0.509, 9.019, 9.678]], "Si": [[3.05, 6.306, 4.304], [10.942, 8.587, 8.183], [10.937, 3.499, 0.784], [0.448, 5.064, 4.653], [9.54, 5.07, 6.793], [0.998, 9.702, 3.565], [6.375, 5.757, 10.882], [6.094, 2.64, 0.316], [7.305, 0.384, 1.635], [9.229, 0.02, 8.3], [2.705, 7.324, 7.158], [1.311, 0.889, 1.625], [1.145, 6.244, 0.18], [9.553, 8.115, 2.215], [5.292, 8.206, 8.076], [3.62, 1.102, 10.548], [2.968, 7.965, 1.952], [7.293, 2.331, 8.416], [6.585, 10.727, 7.066], [9.399, 5.127, 2.526], [0.516, 2.805, 6.327], [8.02, 0.465, 4.6], [3.458, 5.527, 9.295], [6.245, 2.413, 5.686], [10.852, 10.772, 5.906], [9.383, 6.348, 9.467], [2.584, 2.826, 8.428], [6.981, 6.694, 2.801], [10.587, 9.762, 10.811]]}}, "run_times": ["melt and quench on the learned potential PET-MAD-S 1.6 (with VASP's single points, to correct its pressure), 6 runs (99 atoms): 5,184 to 7,441 s each on 4 vCPUs (AMD EPYC).", "r²SCAN+rVV10 relaxation in VASP, 6 runs (99 atoms): 277 to 440 s each on 16 vCPUs (AMD EPYC, Intel Xeon).", "r²SCAN response to a field in VASP, 4 runs (99 atoms): 747 to 1,707 s each on 16 vCPUs (AMD EPYC, Intel Xeon).", "r²SCAN response to a field in VASP (again, by damped steps, as the Born charges had missed their sum rule) (99 atoms): 1,882 s on 16 vCPUs (AMD EPYC).", "r²SCAN+rVV10 force constants in VASP, 4 runs (99 atoms): 494 to 765 s each on 16 vCPUs (AMD EPYC).", "r²SCAN+rVV10 elastic constants in VASP, 6 runs (99 atoms): 658 to 1,264 s each on 16 vCPUs (AMD EPYC, Intel Xeon).", "HSE06 levels in VASP, 4 runs (99 atoms): 141 to 241 s each on 16 vCPUs (AMD EPYC, Intel Xeon).", "r²SCAN optical spectrum in VASP, 4 runs (99 atoms): 470 to 830 s each on 16 vCPUs (AMD EPYC, Intel Xeon)."]}